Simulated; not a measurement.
{"formula": "DyMnGe", "space_group": "Pnma", "property": "relaxed structure and formation energy", "method": {"name": "r²SCAN", "program": "our DFT code", "known_error": "On magnetic metals in our tests, it missed measured formation enthalpies by 0.08 eV per atom and volumes by 2% on average. Its competing phases and elements may have used one too. Put on one zero, their energies agreed within 0.13 meV per atom in nine of ten, but about one magnetic run in fifty ended in another state."}, "notes": ["The hull is built from a list of measured and predicted phases of these elements, in the same method. Most of those were relaxed by a learned potential and then loosely by DFT, which in a few left the potential's cell as it was.", "The states at the Fermi level are averaged over about 0.1 eV.", "Our list of phases has no other structure of this formula, so none was compared.", "Dy is calculated as trivalent, with its 4f electrons held in the core, so their moment and levels are left out. Its PAW file is pslibrary's, regenerated with an added f projector that was set by agreement with VASP.", "Holding 4f in the core leaves false steps in formation energy from one lanthanide to the next. The energy above the hull mostly cancels these steps. A frozen 4f shell overstates the lanthanides' contraction. In our r²SCAN tests against measured cells, insulators' volumes were typically 2% too large with Pr or Nd and 1 to 2% too small with Dy to Tm, against 0.5% too large with Y, La or Lu.", "A non-collinear magnetic order, of which none was calculated, may be lower.", "r²SCAN can give a metal moments that are too large, or that the real one lacks, and can choose the wrong order.", "r²SCAN's large moments on Mn made several metals' volumes over 5% too large in our tests."], "values": {"formation_energy_eV_per_atom": -0.71, "energy_above_hull_meV_per_atom": 0, "band_gap_eV": 0.0, "states_at_fermi_level_per_eV_per_atom": 0.84, "unenhanced_sommerfeld_coefficient_mJ_per_K2_per_mol_of_atoms": 1.97, "density_g_per_cm3": 8.14, "volume_Å3_per_atom": 19.74, "magnetic_order_without_4f_moments": "antiferromagnetic", "kind_of_order_is_decided_in_this_method": true, "net_moment_without_4f_moments_μB_per_formula_unit": 0.0, "dimensions_of_bonding": 3, "is_polar": false, "nearest_neighbours_Å": {"Mn–Ge": 2.6, "Dy–Ge": 2.98}, "neighbours": {"Dy": "5 Ge (2 at 2.98, 2 at 3.00 and 1 at 3.01 Å), 6 Mn at 3.16 to 3.32 Å and 4 Dy (2 at 3.62 and 2 at 3.69 Å)", "Mn": "4 Ge (2 at 2.60, 1 at 2.64 and 1 at 2.76 Å), 2 Mn at 3.05 Å and 6 Dy at 3.16 to 3.32 Å", "Ge": "4 Mn (2 at 2.60, 1 at 2.64 and 1 at 2.76 Å) and 5 Dy (2 at 2.98, 2 at 3.00 and 1 at 3.01 Å)"}, "lowest_mixture_of_other_formulas": [{"formula": "Dy2MnGe2", "space_group": "C2/m", "share_of_atoms": 0.833, "formation_energy_eV_per_atom": -0.837, "structure_is_by_analogy": true}, {"formula": "Mn", "share_of_atoms": 0.167}], "energy_above_that_mixture_meV_per_atom": -13}, "measured": ["Measured at an unlisted temperature: a = 7.037 Å, b = 4.094 Å and c = 8.092 Å (Klosek et al., Journal of Magnetism and Magnetic Materials 256, 69, 2003; COD 1533950). The relaxed volume is 1.6% larger. In the measured cell, the relaxed fractional coordinates put every atom within 0.25 Å of its measured place. One Mn atom's 2 nearest Dy in the measured crystal lie at a mean of 3.00 Å, and in the relaxed one the same atoms lie at a mean of 3.16 Å. One Mn atom's 2 nearest Mn in the measured crystal lie at a mean of 2.92 Å, and in the relaxed one the same atoms lie at a mean of 3.05 Å. Either the calculation or the measurement may be at fault, since published coordinates are often much less sure than the cell.", "Measured: volume 19.43 Å³/atom (diffraction)."], "structure": {"cell": {"a": 7.032, "b": 4.143, "c": 8.13}, "sites": [["Dy", "4c", 0.0222, 0.25, 0.1817], ["Mn", "4c", 0.1428, 0.25, 0.5614], ["Ge", "4c", 0.2737, 0.25, 0.8818]], "relaxed_in": "r²SCAN", "before_relaxation": {"source": "a measured one from the Crystallography Open Database", "space_group": "Pnma", "cell": {"a": 7.037, "b": 4.094, "c": 8.092}, "sites": [["Dy", "4c", 0.022, 0.25, 0.176], ["Mn", "4c", 0.116, 0.25, 0.5803], ["Ge", "4c", 0.277, 0.25, 0.875]]}}, "notes_on_the_results": {"notes": ["DFT reaches this structure both by itself and after a learned potential has taken the relaxation's first steps. No distortion of lower symmetry was looked for, except any that an order of spins or orbitals brings, so the crystal may be unstable against one.", "The formation energy is relative to hcp Dy (taken without spin, though weak 5d moments would lower it by about 20 meV per atom), antiferromagnetic δ-Mn (lower in r²SCAN than its usual form) and diamond Ge.", "The relaxed crystal is itself among the listed phases, one from the Materials Project, and the Materials Project or the COD lists a sample in its space group."]}, "run_times": {"relaxation_and_ground_state": ["The learned potential PET-OMat, first guess at the structure, which DFT may not use (12 atoms): 14 s on 4 vCPUs (AMD EPYC).", "Our DFT code, r²SCAN single point, 2 runs (12 atoms, 54 k-points, spin-polarised): 29 to 31 s each on 4 vCPUs (AMD EPYC).", "Our DFT code, r²SCAN single point, 17 runs (spin-polarised): from 10 s (12 atoms, 200 k-points, light settings) to 97 s (24 atoms, 180 k-points) on 16 vCPUs, summing to 7.8 min.", "Our DFT code, r²SCAN relaxation, 5 runs (spin-polarised): from 15 s (12 atoms, 60 k-points, 6 steps) to 74 s (24 atoms, 90 k-points, 6 steps) on 16 vCPUs (AMD EPYC), summing to 3.3 min.", "Our DFT code, r²SCAN single point with band energies (12 atoms, 360 k-points, bands at 184 k-points, spin-polarised): 82 s on 16 vCPUs (AMD EPYC).", "Together these used 3.4 vCPU-hours."]}}